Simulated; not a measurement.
{"formula": "Rb2LiSbCl6", "space_group": "Fm-3m", "property": "spin–orbit splittings at the band edges", "method": {"name": "r²SCAN with spin–orbit coupling", "program": "dft", "known_error": "In our tests on 11 semiconductors with no atom heavier than tellurium, r²SCAN's split-off energies were typically 5% under the measured ones (in Carrier and Wei, arXiv:cond-mat/0403409), while its gaps are usually too narrow, and its spin splittings have had only one test against measurement (Sakano et al., arXiv:1205.3005)."}, "notes": ["The bands, and so the gap, were made self-consistent with spin–orbit coupling, with no atom moved.", "The crystal has an inversion, which with time reversal keeps every level twofold, so no band's spins are split.", "The remaining notes are on the crystal's structure and ground state.", "The gap of a halide in r²SCAN+rVV10 is typically 25 to 35% too narrow, by our tests.", "With spin–orbit coupling a gap in r²SCAN+rVV10 is usually too narrow, so it needn't be nearer the real one than the gap without."], "structure": {"cell": {"a": 10.284}, "sites": [["Rb", "8c", 0.25, 0.25, 0.25], ["Li", "4a", 0, 0, 0], ["Sb", "4b", 0.5, 0.5, 0.5], ["Cl", "24e", 0.2444, 0, 0]], "relaxed_in": "r²SCAN+rVV10", "starting_structure": "a calculated one from the Materials Project"}, "values": {"r²SCAN_gap_without_the_coupling_eV": 3.24, "r²SCAN_gap_with_the_coupling_eV": 3.02, "valence_top_at": "X", "conduction_bottom_at": "Γ", "valence_spin_splitting_meV": 0, "valence_spin_splitting_coefficient_α_eV_Å": 0, "conduction_spin_splitting_meV": 0, "conduction_spin_splitting_coefficient_α_eV_Å": 0}, "ground_state": {"method": "r²SCAN+rVV10", "program": "dft", "energy_above_hull_meV_per_atom": 17, "magnetic_order": "none"}, "notes_on_the_results": {"notes": ["Without the coupling, the conduction edge at L has three levels within 1.14 eV. With it, the second pair of levels there lies 1.09 eV higher than the first, and the third 1.41 eV higher. The closest fit to one threefold level has a split-off energy of 590 meV. That doesn't count as a value, since levels so far apart may be unrelated, and fit by chance.", "Without the coupling, the valence edge isn't a threefold level that lies clear of the other bands, so it gets no split-off energy."]}, "run_times": {"this_property": ["r²SCAN single point, 2 runs (10 atoms): 6 s (4×4×4 k-mesh) and 6 s (5×5×5 k-mesh) on 4 vCPUs (AMD EPYC).", "r²SCAN single point with band energies, 2 runs (10 atoms, 4×4×4 k-mesh): 6 s (bands at 6 k-points) and 9 s (bands at 22 k-points) on 4 vCPUs (AMD EPYC).", "r²SCAN+SOC single point with band energies (10 atoms, 4×4×4 k-mesh, with a search for the band edges over many further k-points): 9 s on 16 vCPUs (Intel Xeon).", "Together these used 4.2 vCPU-minutes."]}}